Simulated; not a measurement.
{"formula": "Zr2Ni9Zn", "space_group": "P4/mmm", "property": "magnetic ground state among collinear orders", "method": {"name": "r²SCAN", "program": "dft", "known_error": "On metals of V to Ni other than oxides and halides in our tests, it told rightly whether a magnet has a net moment or is an antiferromagnet in 82 of 96, made strong magnets' net moments 14% too large on average, and gave moments to 13 of 22 that have no magnetic order. Its competing phases and elements may have used any of our builds. Put on one zero, their energies agreed within 0.13 meV per atom in nine of ten, but about one magnetic run in fifty ended in another state."}, "notes": ["The moments are spins alone, and a site's is that within a sphere whose radius is about 0.4 of its atom's shortest bond.", "A label such as Ni1 counts that element's sites, in the structure's order.", "Moments that are too large can reverse the polarisation's sign, as they do in iron.", "In our tests r²SCAN made most magnetic metals' net moments too large, a few by over half. A weak moment can be several times too large, and even a large one may not be real."], "caution": "Some of these results are doubtful; see the notes after them.", "structure": {"cell": {"a": 3.683, "c": 10.807}, "sites": [["Zr", "2g", 0, 0, 0.3248], ["Ni", "1c", 0.5, 0.5, 0], ["Ni", "2e", 0, 0.5, 0.5], ["Ni", "2h", 0.5, 0.5, 0.328], ["Ni", "4i", 0, 0.5, 0.1535], ["Zn", "1a", 0, 0, 0]], "relaxed_in": "r²SCAN", "starting_structure": "a calculated one from the Alexandria database"}, "values": {"magnetic_order": "ferromagnetic", "kind_of_order_is_decided_in_this_method": false, "net_moment_μB_per_formula_unit": 1.2, "magnetisation_T": 0.095, "site_moments_μB": {"Zr": -0.03, "Ni1": 0.56, "Ni4": 0.24}, "spin_polarisation_at_fermi_level_percent": -61, "list_of_orders": [{"order": "parallel spins", "energy_meV_per_magnetic_atom": 0}, {"order": "spins opposed in none of the Ni1–Ni1 pairs at 3.68 Å and all of the Ni4–Ni4 pairs at 7.49 Å", "energy_meV_per_magnetic_atom": 1.5}, {"order": "spins opposed in half of the Ni1–Ni1 pairs at 3.68 Å (0.5 μB on only 1/5 of the Ni)", "energy_meV_per_magnetic_atom": 90}]}, "ground_state": {"method": "r²SCAN", "program": "dft", "energy_above_hull_meV_per_atom": 37}, "notes_on_the_results": {"notes": ["By their coarse meshes of k-points, the list's energies can be several meV off.", "The polarisation is averaged over about 0.1 eV, and is negative since it favours the minority spin.", "The magnetic order is undecided, since the lowest states are too close to rank with confidence. One of them has opposed spins and no net moment, and the values are for another.", "This is the lowest state found from 15 collinear starts. The list's distances and energies, per magnetic atom, are from rougher runs with fewer k-points, on the structure relaxed from parallel spins. With the full k-points, and relaxed only where that promised a gain, the best other state lies 2.1 meV per magnetic atom higher. The list leaves out further states, from +104 up. The atoms that count as magnetic here are 1/9 of the Ni."]}}